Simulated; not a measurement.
{"formula": "Ca6NbO8", "space_group": "Fm-3m", "property": "orbital make-up of the electronic states", "method": {"name": "r²SCAN, with Löwdin's projections of the states", "program": "our DFT code", "known_error": "In our tests on 61 crystals, our DFT code and VASP agreed within 0.05 eV on a centre and 1 point on a share nine times in ten, but another choice of orbitals often changes a share by 10 to 60% of itself, and typically moves a centre by 0.1 eV, or by 0.3 for an early metal's d and 0.7 for a metal's p."}, "notes": ["Our DFT code projects the states on free atoms' orbitals, made orthogonal by Löwdin's method, and our own script averages over energy, so counts and shares are approximate.", "A shell's centre is the mean energy of the middle 80% of its filled states, over all its element's atoms, and its marks are the means around their 10% and 90% points. Its count includes its share of the bonds, so a formally empty shell has one too.", "What a shell has below the lowest energy that is counted, as in the 2s bands of N, O and F, is left out, so its count can be short.", "Energies are from the valence-band top, and states are counted down to −12 eV. A shell may have gaps between its marks, so its centre is a mean and needn't be a level. Weight in a distant band can pull a mark far out, and the centre too.", "The shares of the highest filled and the lowest empty state are means over any states that are degenerate with them. Those within 0.3 eV can differ, since a flatter band nearby can outweigh that state.", "The rest of the states lies in shells that aren't named, such as most elements' outer s, or in no orbital, as between the atoms. Most metals' empty p shells aren't projected on, so their neighbours' counts and shares take in part of that weight.", "The empty d shell of Ca is projected on for the shares, and not for the counts.", "The d shell of Ca is wide enough to take in part of the neighbours' states, so its weight in the filled states can be too high.", "The remaining notes are on the crystal's structure and ground state.", "r²SCAN can choose the wrong magnetic order, or give one to a crystal that really has none."], "caution": "The crystal's structure or ground state is in some doubt; see the notes after the results.", "values": {"filled_shells": {"Nb 4d": {"electrons_per_atom": 2.9, "centre_eV": -5.48, "lower_mark_eV": -7.1, "upper_mark_eV": -0.2}, "O 2p": {"electrons_per_atom": 5.3, "centre_eV": -5.34, "lower_mark_eV": -6.7, "upper_mark_eV": -4.4}}, "shares_within_0.3_eV_of_the_valence_band_top_percent": {"Nb 4d": 67, "O 2p": 24, "Ca 3d": 6, "the rest": 4}, "shares_within_0.3_eV_of_the_conduction_band_bottom_percent": {"Nb 4d": 54, "Ca 3d": 25, "O 2p": 16, "the rest": 5}, "shares_of_the_highest_filled_state_percent": {"Nb 4d": 69, "O 2p": 28, "Ca 3d": 1, "the rest": 2}, "shares_of_the_lowest_empty_state_percent": {"Nb 4d": 44, "Ca 3d": 40, "O 2p": 12, "the rest": 3}}, "structure": {"cell": {"a": 9.494}, "sites": [["Ca", "24d", 0, 0.25, 0.25], ["Nb", "4a", 0, 0, 0], ["O", "8c", 0.25, 0.25, 0.25], ["O", "24e", 0.2199, 0, 0]], "relaxed_in": "r²SCAN", "starting_structure": "a calculated one from the Alexandria database"}, "ground_state": {"method": "r²SCAN", "program": "our DFT code", "energy_above_hull_meV_per_atom": 53, "magnetic_order": "antiferromagnetic"}, "notes_on_the_results": {"notes": ["The remaining notes are on the crystal's structure and ground state.", "In its magnetic order, a distortion strains the crystal by up to 0.6% and shifts atoms by up to 0.06 Å, which is averaged out in the structure that is given.", "Without a U, the gap in r²SCAN of a compound with moments on an open d shell can be several times too narrow."]}, "run_times": {"this_property": ["Our DFT code, r²SCAN single point with density of states, 2 runs (30 atoms, 75 k-points, 486-point k-mesh for the density of states, spin-polarised): 33 to 39 s each on 16 vCPUs (AMD EPYC).", "Of these, the runs added for the analysis of the shells (methods run: r²SCAN) used 8.8 vCPU-minutes.", "Of these, the runs added for the analysis of the band edges (methods run: r²SCAN) used 10 vCPU-minutes.", "A calculation may also rest on runs that weren't added for it."]}}